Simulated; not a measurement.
{"step": "Rh(hfac)(CO)2* → Rh(hfac)(CO)* + CO*", "covered_by": "Al*, 18 in the cell, or 11.4 a nm²", "abbreviations": {"hfac": "hexafluoroacetylacetonate, C5HO2F6"}, "face": "Rh(111)", "about": "Part of a network of reactions for the thermal atomic layer deposition of Rh on itself. The slab was cut from the crystal at rev-vdW-DF2's lattice (a = 3.811 Å), and is 6.6 Å thick, with its lowest 50% of atoms held. In rev-vdW-DF2's tests of this slab with Cl, CO and an adatom, a finer k-mesh than the energies' moved an energy of adsorption by up to 0.01 eV (0.6%), a wider cell (where the site was the same) by 0.04 eV (2.1%), and more held layers by 0.06 eV (3.0%), where the percentages are of those energies' mean size. The clean slab has no moment in rev-vdW-DF2, but r²SCAN+rVV10 has a magnetic state that is 3 meV an atom lower, which isn't used.", "method": "Plane-wave PAW DFT in our DFT code. rev-vdW-DF2 made the structures and vibrations, from starts that learned potentials proposed, and r²SCAN+rVV10, optB88-vdW and RPBE are single points on those structures. optB88-vdW is close kin to rev-vdW-DF2, so their agreement shows little. RPBE has no dispersion, so it binds large fragments too weakly, to the slab and to each other. A star marks what is adsorbed. Energies are electronic, with no zero-point energy unless they say so. PET-MAD ran with D3 dispersion. The slab is Rh100, with its lowest 50 atoms held, in a cell of 1.57 nm² by 27.5 Å, with a dipole correction. Its k-mesh is 2×2 shifted for structures and 3×3 for energies, which are extrapolated from a Gaussian smearing of 0.2 eV. Each energy had a search for lower electronic states. rev-vdW-DF2's also tested for a magnet, and the other methods have spin only where it found one. In a bond or a structure the slab's atoms are marked (s) and the layer's (l), and z is from the slab's highest atom under the layer alone. Atoms count as bonded within 1.22 times the sum of their covalent radii plus 0.1 Å, and hollows of different stacking aren't told apart. Wavenumbers are with the slab held still, so by the reduced mass the stretch of a bond to one of its atoms is too low, by up to about half where that atom is much the lighter. The layer is held still too, so the stretch of a heavy atom's bond to one of its light atoms can be several times too low. The layer serves as the surface. Its atoms stay near their places in the lowest arrangement found in which all touch the slab, and none of the slab's moves by over about 1.8 Å. Each energy is taken against that layer alone. Whatever the equation names is added to the whole layer. Whether such a layer would form, or last at a process's temperature, isn't tested here. Each reactant and product is at its lowest found, in a cell of its own with the whole layer.", "the_layer_alone_in_rev-vdW-DF2": {"copies_by_their_bonds": {"Al to 3 Rh": 18}, "contacts_of_bonding_length_between_copies": {"Al–Al": 33}}, "search": "The learned potential PET-MAD began 18 scans and 40 guesses with the bonds half made, and refined the lowest. DFT tried 1 of its lowest paths, and a lower one may exist. Moves between sites are taken to be faster than the step.", "known_errors": ["Against 15 barriers of small molecules on Ru, Rh, Ir and NiAl, derived from measurements (three are those of functionals that match molecular beams, one of them RPBE), the mean absolute error was 0.41 eV (46% of the mean size) in rev-vdW-DF2, 0.50 (55%) in r²SCAN+rVV10, 0.35 (39%) in optB88-vdW and 0.16 (18%) in RPBE. On average rev-vdW-DF2 put the 7 from the gas 0.56 eV (77%) too low, the 5 splittings on the surface 0.29 eV (31%) too low and the 3 recombinations 0.28 eV (22%) too high. In rev-vdW-DF2, 29 differences between them of over 0.2 eV (0.87 on average) were 58% off, and 86% had the right sign. So rev-vdW-DF2 missed our pass mark (0.2 eV and 25%, with differences under 50% off and 85% right in sign). RPBE met it. Trends between faces are barely tested. No measured case had a halogen, a precursor or a large ligand, or was on Mo or a silicide.", "In all 26 whole reactions that were checked against tabulated enthalpies (of metal halides, carbonyls and RuO₄), all four methods put the way from the gaseous precursor to the film too far uphill, by a mean 1.6 to 1.9 eV a molecule (47% to 57% of the mean size). Their spread doesn't show this error, and how it's shared among the steps is unknown.", "That check is of clean faces. Among spectators only two values were checked, water's binding among O on Ru and CO's barrier to burning among O on Rh (with 0.44 of a layer, against the measured 0.5), and the mean absolute error was 0.18 eV (20% of the mean size) in rev-vdW-DF2, 0.33 (37%) in r²SCAN+rVV10, 0.18 (21%) in optB88-vdW and 0.27 (30%) in RPBE. These are too few for a pass.", "A lower arrangement may exist. A fragment that is no step's reactant has seldom had such a start.", "Of 161 random states and tops on covered faces, a search twice as long from another seed found one lower by over 0.1 eV for 29 (18%), by 1.12 eV at most, and only a higher one for 25. It found one for 1 of the 2 that had none.", "In 14 random cases with no spin in the narrower cells, VASP's r²SCAN+rVV10 gave the saddles' heights over their two ends within 0.008 eV of this program's on average (1.0% of their mean size), and 0.04 eV at worst."], "outcome": "The top is a saddle that was converged on DFT's forces, with a negative curvature along its mode. DFT relaxations from its two sides gave the structures before and after it. Those could stop at 0.05 eV/Å, so either may be a shelf and no true minimum.", "top_above_the_reactants_eV": {"covered": {"rev-vdW-DF2": 0.57, "r²SCAN+rVV10": 0.45, "optB88-vdW": 0.59, "RPBE": 0.57, "range": "0.14 eV, 26% of their mean size (0.14 eV without RPBE)"}, "clean": {"rev-vdW-DF2": 0.4, "r²SCAN+rVV10": 0.44, "optB88-vdW": 0.38, "RPBE": 0.27}}, "top_above_the_free_molecule_eV": {"covered": {"rev-vdW-DF2": -4.79, "r²SCAN+rVV10": -5.61, "optB88-vdW": -5.01, "RPBE": -2.69, "range": "2.92 eV, 65% of their mean size (0.82 eV without RPBE)", "signs": "agree"}, "clean": {"rev-vdW-DF2": -2.98, "r²SCAN+rVV10": -3.82, "optB88-vdW": -3.04, "RPBE": -0.14}}, "rise_of_the_top_from_the_clean_face_eV": {"rev-vdW-DF2": -1.81, "r²SCAN+rVV10": -1.79, "optB88-vdW": -1.98, "RPBE": -2.55, "range": "0.76 eV, 37% of their mean size (0.19 eV without RPBE)", "signs": "agree"}, "rates": {"about": "By transition-state theory, at kT/h over the highest in free energy of the top and the two sides, with no tunnelling, diffusion or count of equivalent paths. Where two fragments meet, a constant is per site, and is to be multiplied by both coverages. The adsorbate's atoms vibrate harmonically on a rigid slab, with imaginary modes and those under 50 cm⁻¹ raised to that, which understates the entropy of what is loosely bound. They leave out the layer's own vibrations and the entropy of its arrangements. The products apart have no energy here, so no rise to them is counted.", "°C": [200, 300, 400], "forward": {"rev-vdW-DF2_zero_point_change_to_the_top_eV": -0.03, "rev-vdW-DF2_prefactor_over_the_top_at_300_°C_per_s": "2.9e+12", "log10_rate_constant_per_s": {"rev-vdW-DF2": [6.6, 7.6, 8.4], "r²SCAN+rVV10": [7.9, 8.7, 9.3], "optB88-vdW": [6.5, 7.5, 8.3], "RPBE": [6.6, 7.6, 8.4], "range": [1.4, 1.2, 1.0], "range_without_RPBE": [1.4, 1.2, 1.0]}}, "from_the_gas": {"about": "Of an ideal gas that is trapped at every collision, and then either leaves or takes this step, on 15 sites a nm².", "collisions_per_site_and_s_at_10_Pa": [4200.0, 3800.0, 3500.0], "log10_chance_per_collision": {"rev-vdW-DF2": [0.0, 0.0, 0.0], "r²SCAN+rVV10": [0.0, 0.0, 0.0], "optB88-vdW": [0.0, 0.0, 0.0], "RPBE": [0.0, 0.0, 0.0], "range": [0.0, 0.0, 0.0], "range_without_RPBE": [0.0, 0.0, 0.0]}}}, "in_rev-vdW-DF2": {"apart": {"Rh(hfac)(CO)2*": "Rh to 3 Al; O to 2 Al (×2)"}, "along_the_path": {"before": {"eV_against_the_top_on_the_structures_mesh": -0.38, "parting_Rh1–C4_Å": 1.92, "bonded": "Rh to 4 Al; O to 2 Al (×2)"}, "top": {"eV_against_the_top_on_the_structures_mesh": 0.0, "parting_Rh1–C4_Å": 2.64, "bonded": "Rh to 4 Al and 1 Rh; C to 1 Al; O to 2 Al (×2)"}, "after": {"eV_against_the_top_on_the_structures_mesh": -0.21, "parting_Rh1–C4_Å": 3.7, "bonded": "Rh to 4 Al and 1 Rh; C to 2 Al; O to 2 Al (×2); C to 1 Al"}}, "at_the_top": {"bonds_to_the_slab_Å": {"Rh1–Al(l)": [2.44, 2.58, 2.58, 2.76], "Rh1–Rh(s)": [3.09], "C4–Al(l)": [2.01], "O6–Al(l)": [1.9, 1.92], "O11–Al(l)": [1.85, 1.9]}, "own_bonds_Å": {"Rh1–C2": 1.87, "C2–O3": 1.16, "C4–O5": 1.16, "O6–C7": 1.39, "C7–C8": 1.34, "Rh1–C10": 2.29, "C8–C10": 1.47, "C10–O11": 1.47, "C10–C12": 1.53, "C12–F13": 1.37, "C12–F14": 1.36, "C12–F15": 1.35, "C7–C16": 1.5, "C16–F17": 1.35, "C16–F18": 1.39, "C16–F19": 1.34}, "bader_charge_e": -4.09, "bader_charges_e": {"Rh1": -1.0, "C2": 0.92, "O3": -1.11, "C4": 0.57, "O5": -1.06, "O6": -1.44, "C7": 0.46, "C8": 0.02, "C10": 0.27, "O11": -1.41, "C12": 1.71, "F13": -0.66, "F14": -0.62, "F15": -0.63, "C16": 1.7, "F17": -0.62, "F18": -0.66, "F19": -0.63}, "work_function_eV": {"the_layer_alone": 4.57, "with_it": 4.83}, "wavenumbers_cm-1": "109i 30 44 52 54 59 63 74 81 85 99 111 121 140 156 173 214 225 242 268 285 296 314 331 361 392 410 414 445 468 473 480 497 525 567 585 622 626 673 724 759 826 860 916 955 1026 1048 1090 1110 1142 1173 1264 1301 1642 1921 1979 3099", "structure_Å": "Rh1 0.00 0.00 3.16; C2 1.13 0.25 4.63; O3 1.79 0.39 5.57; C4 -1.18 2.25 3.86; O5 -1.30 2.46 5.00; O6 -0.70 -4.47 3.11; C7 -0.24 -3.93 4.30; C8 -0.45 -2.66 4.71; H9 0.00 -2.38 5.66; C10 -1.30 -1.65 4.08; O11 -2.22 -2.22 3.10; C12 -2.20 -1.04 5.16; F13 -3.05 -0.10 4.65; F14 -3.00 -1.98 5.75; F15 -1.49 -0.45 6.14; C16 0.50 -4.94 5.12; F17 -0.34 -5.81 5.72; F18 1.31 -5.72 4.30; F19 1.28 -4.39 6.06; Rh(s) -0.84 0.05 0.18; Al(l) 1.71 1.44 1.86; Al(l) 1.47 -1.42 1.83; Al(l) -2.31 -0.82 1.88; Al(l) -1.00 2.01 1.88; Al(l) 0.43 -5.31 1.83; Al(l) -1.95 -3.66 1.89"}}, "notes": ["Rh(hfac)(CO)2* is bound differently on the clean face (Rh to 3 Rh; C to 1 Rh (×5); O to 1 Rh), so the two faces' values are of unlike states.", "The two faces' tops are bound in unlike ways, so their difference includes a change of path."], "doubts": ["Some of these results are doubtful; see the notes after them."], "notes_on_the_results": {"doubts": ["Rh(hfac)(CO)2* moves an atom of the slab or the layer by 1.16 Å, so it doesn't simply lie on the face as that was cut.", "On PET-MAD 19 of 112 starts of Rh(hfac)(CO)2* broke up, so it may split as it lands. Its state is only the lowest that stayed whole.", "The top moves distant atoms of the slab or the layer by up to 1.26 Å, so its energy may include a change of the face itself."]}, "run_times": ["a search for a fragment's layers with the learned potential PET-MAD (131 atoms): 1,475 s on 16 vCPUs (Intel Xeon).", "anneals by molecular dynamics, and relaxations with a learned potential, and not DFT (118 atoms): 59 s on one shared H100.", "relaxations with a learned potential, and not DFT (118 atoms): 1 s on one shared H100.", "rev-vdW-DF2 relaxation of a slab in our DFT code, 5 runs (118 atoms): 87 to 137 s each on 16 vCPUs (AMD EPYC, Intel Xeon).", "rev-vdW-DF2 single point on a slab in our DFT code, with a search for lower electronic states, 3 runs (118 atoms): 148 to 2,865 s each on 16 vCPUs (Intel Xeon).", "a search for a fragment's poses with the learned potential PET-MAD (137 atoms): 2,267 s on 16 vCPUs (AMD EPYC).", "a search for a step's saddles with the learned potential PET-MAD (137 atoms): 2,347 s on 16 vCPUs (AMD EPYC).", "rev-vdW-DF2 search for a saddle and its ends in our DFT code, with the learned potential PET-MAD choosing the steps (137 atoms): 1,367 s on 16 vCPUs (AMD EPYC).", "r²SCAN+rVV10 single point on a slab in our DFT code, with a search for lower electronic states, 2 runs (118 to 137 atoms): 591 to 1,433 s each on 16 vCPUs (Intel Xeon).", "optB88-vdW single point on a slab in our DFT code, with a search for lower electronic states, 2 runs (118 to 137 atoms): 115 to 167 s each on 16 vCPUs (AMD EPYC).", "RPBE single point on a slab in our DFT code, with a search for lower electronic states, 2 runs (118 to 137 atoms): 132 to 220 s each on 16 vCPUs (Intel Xeon).", "a run of our DFT code that needed more memory (137 atoms): 881 s on 16 vCPUs (Intel Xeon).", "rev-vdW-DF2 single point on a slab in our DFT code, with a search for lower electronic states (137 atoms): 484 s on 32 vCPUs (AMD EPYC).", "rev-vdW-DF2 force constants of an adsorbate by finite differences in our DFT code, 4 runs (137 atoms): 1,486 to 2,544 s each on 16 vCPUs (AMD EPYC, Intel Xeon)."]}